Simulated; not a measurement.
{"step": "AlH2(acac)* → AlH(acac)* + H*", "abbreviations": {"acac": "acetylacetonate, C5H7O2"}, "face": "RuAl(100)", "about": "Part of a network of reactions for the thermal atomic layer deposition of RuAl on itself. The slab was cut from the crystal at rev-vdW-DF2's lattice (a = 2.993 Å), and is 8.8 Å thick, with its lowest 57% of atoms held and Al outermost. In rev-vdW-DF2 it had the lowest surface energy of 8 endings of 5 low-index faces that aren't polar, each in its smallest cell, at chemical potentials midway between those of the film's equilibria with its two neighbouring solids. In rev-vdW-DF2's tests of this slab with Cl, CO and an adatom, a finer k-mesh than the energies' moved an energy of adsorption by up to 0.02 eV (0.9%), a wider cell (where the site was the same) by 0.02 eV (0.9%), and more held layers by 0.02 eV (1.2%), where the percentages are of those energies' mean size.", "method": "Plane-wave PAW DFT in our DFT code. rev-vdW-DF2 made the structures and vibrations, from starts that learned potentials proposed, and r²SCAN+rVV10, optB88-vdW and RPBE are single points on those structures. optB88-vdW is close kin to rev-vdW-DF2, so their agreement shows little, and RPBE has no dispersion, so it binds large fragments too weakly. A star marks what is adsorbed. Each fragment is alone in its cell on a clean face, where a film that grows is crowded and rough. Energies are electronic, with no zero-point energy unless they say so. The slab is Al48Ru36, with its lowest 48 atoms held, in a cell of 1.07 nm² by 27.5 Å, with a dipole correction. Its k-mesh is 2×2 shifted for structures and 3×3 for energies, which are extrapolated from a Gaussian smearing of 0.2 eV. Each energy had a search for lower electronic states. rev-vdW-DF2's also tested for a magnet, and the other methods have spin only where it found one. Wavenumbers are with the slab held still, so by the reduced mass the stretch of a bond to one of its atoms is too low, by up to about half where that atom is much the lighter. Reactants and products are each at their lowest found, and apart, from runs that aren't among those timed here. Free molecules and solids were relaxed in rev-vdW-DF2 too, in cells and meshes of their own, and each method has one cutoff for them and the slab. Atoms count as bonded within 1.22 times the sum of their covalent radii plus 0.1 Å, and hollows of different stacking aren't told apart.", "search": "The learned potential PET-MAD began 18 scans and 40 guesses with the bonds half made, and refined the lowest, which it also tried at 24 other places. Another learned potential climbed from 32 copies of the lowest tops. DFT tried 2 of the lowest paths, and a lower one may exist. Moves between sites and conformers are taken to be faster than the step. One calculator jumped between all these structures, which is the likely cause of any warning on its trajectory's energy.", "known_errors": ["Against 15 barriers of small molecules on Ru, Rh, Ir and NiAl, derived from measurements (three are those of functionals that match molecular beams, one of them RPBE), the mean absolute error was 0.41 eV (46% of the mean size) in rev-vdW-DF2, 0.50 (55%) in r²SCAN+rVV10, 0.35 (39%) in optB88-vdW and 0.16 (18%) in RPBE. On average rev-vdW-DF2 put the 7 from the gas 0.56 eV (77%) too low, the 5 splittings on the surface 0.29 eV (31%) too low and the 3 recombinations 0.28 eV (22%) too high. In rev-vdW-DF2, 29 differences between them of over 0.2 eV (0.87 on average) were 58% off, and 86% had the right sign. So rev-vdW-DF2 missed our pass mark (0.2 eV and 25%, with differences under 50% off and 85% right in sign). RPBE met it. Trends between faces are barely tested. No measured case had a halogen, a precursor or a large ligand, or was on Mo or a silicide.", "In all 26 whole reactions that were checked against tabulated enthalpies (of metal halides, carbonyls and RuO₄), all four methods put the way from the gaseous precursor to the film too far uphill, by a mean 1.6 to 1.9 eV a molecule (47% to 57% of the mean size). Their spread doesn't show this error, and how it's shared among the steps is unknown.", "A random 162 steps were searched again on PET-MAD alone, about three times as hard and from another seed. In rev-vdW-DF2 its top was over 0.1 eV lower (about 14% of a typical barrier) in 24, and that much higher in 11. Only 10 of the lower ones were converged saddles that lead to the products, and those were at most 0.5 eV lower.", "As a test of the program alone, VASP made r²SCAN+rVV10 single points on the same structures for 1099 steps of smaller fragments without spin. Its barriers differed from our DFT code's by a mean 0.004 eV (0.6% of their mean size), and by at most 0.03."], "outcome": "The top is a saddle that was converged on DFT's forces, with a negative curvature along its mode. DFT relaxations from its two sides gave the structures before and after it. Those could stop at 0.05 eV/Å, so either may be a shelf and no true minimum.", "top_above_the_reactants_eV": {"rev-vdW-DF2": 0.65, "r²SCAN+rVV10": 0.8, "optB88-vdW": 0.58, "RPBE": 0.62, "range": "0.22 eV, 33% of their mean size (0.22 eV without RPBE)"}, "top_above_the_free_molecule_eV": {"rev-vdW-DF2": -2.28, "r²SCAN+rVV10": -2.26, "optB88-vdW": -2.42, "RPBE": -0.82, "range": "1.60 eV, 82% of their mean size (0.16 eV without RPBE)", "signs": "agree"}, "reaction_energy_eV": {"rev-vdW-DF2": 0.27, "r²SCAN+rVV10": 0.43, "optB88-vdW": 0.19, "RPBE": 0.21, "range": "0.24 eV, 87% of their mean size (0.24 eV without RPBE)", "signs": "agree"}, "rates": {"about": "By transition-state theory, at kT/h over the highest in free energy of the top and the two sides, with no tunnelling, diffusion or count of equivalent paths. Where two fragments meet, a constant is per site, and is to be multiplied by both coverages. The adsorbate's atoms vibrate harmonically on a rigid slab, with imaginary modes and those under 50 cm⁻¹ raised to that, which understates the entropy of what is loosely bound.", "°C": [200, 300, 400], "forward": {"rev-vdW-DF2_zero_point_change_to_the_top_eV": -0.07, "rev-vdW-DF2_prefactor_over_the_top_at_300_°C_per_s": "2.0e+13", "log10_rate_constant_per_s": {"rev-vdW-DF2": [7.1, 8.2, 9.1], "r²SCAN+rVV10": [5.5, 6.9, 7.9], "optB88-vdW": [7.8, 8.8, 9.5], "RPBE": [7.4, 8.5, 9.3], "range": [2.3, 1.9, 1.6], "range_without_RPBE": [2.3, 1.9, 1.6]}}, "backward": {"rev-vdW-DF2_zero_point_change_to_the_top_eV": -0.05, "rev-vdW-DF2_prefactor_over_the_top_at_300_°C_per_s": "7.9e+12", "log10_rate_constant_per_s": {"rev-vdW-DF2": [9.4, 10.0, 10.5], "r²SCAN+rVV10": [9.5, 10.1, 10.6], "optB88-vdW": [9.2, 9.9, 10.4], "RPBE": [9.1, 9.8, 10.3], "range": [0.4, 0.3, 0.3], "range_without_RPBE": [0.3, 0.2, 0.2]}}, "from_the_gas": {"about": "Of an ideal gas that is trapped at every collision, and then either leaves or takes this step, on 15 sites a nm².", "collisions_per_site_and_s_at_10_Pa": [7100.0, 6500.0, 6000.0], "log10_chance_per_collision": {"rev-vdW-DF2": [0.0, 0.0, 0.0], "r²SCAN+rVV10": [0.0, 0.0, 0.0], "optB88-vdW": [0.0, 0.0, 0.0], "RPBE": [0.0, -0.2, -0.8], "range": [0.0, 0.2, 0.8], "range_without_RPBE": [0.0, 0.0, 0.0]}}}, "in_rev-vdW-DF2": {"apart": {"AlH2(acac)*": "Al to 4 Al and 1 Ru; C to 1 Al; O to 1 Al (×2); H to 1 Al (×2)", "AlH(acac)*": "Al to 3 Al and 1 Ru; O to 1 Al (×2); C to 1 Al", "H*": "H to 1 Al"}, "along_the_path": {"before": {"eV_against_the_top_on_the_structures_mesh": -0.44, "parting_Al1–H17_Å": 1.92, "bonded": "Al to 3 Al and 1 Ru; O to 1 Al (×2); C to 1 Al; H to 1 Al"}, "top": {"eV_against_the_top_on_the_structures_mesh": 0.0, "parting_Al1–H17_Å": 3.47, "bonded": "Al to 3 Al and 1 Ru; O to 1 Al (×2); C to 1 Al; H to 1 Al"}, "after": {"eV_against_the_top_on_the_structures_mesh": -0.3, "parting_Al1–H17_Å": 4.67, "bonded": "Al to 3 Al and 1 Ru; O to 1 Al (×2); C to 1 Al; H to 1 Al"}}, "at_the_top": {"bonds_to_the_slab_Å": {"Al1–Al(s)": [2.62, 2.7, 3.1], "Al1–Ru(s)": [2.7], "O7–Al(s)": [1.91], "C10–Al(s)": [2.19], "O15–Al(s)": [1.86], "H17–Al(s)": [1.77]}, "own_bonds_Å": {"C2–C6": 1.5, "Al1–O7": 1.88, "C6–O7": 1.4, "C6–C8": 1.36, "C8–C10": 1.47, "C10–C11": 1.52, "Al1–O15": 1.87, "C10–O15": 1.49, "Al1–H16": 1.59}, "bader_charge_e": -1.92, "bader_charges_e": {"Al1": 2.15, "C2": 0.04, "C6": 0.38, "O7": -1.46, "C8": -0.07, "C10": -0.08, "C11": 0.04, "O15": -1.43}, "work_function_eV": {"clean": 3.36, "with_it": 3.75}, "d_band_centre_of_the_bonded_atoms_when_clean_eV": -1.24, "largest_move_of_a_slab_atom_Å": 0.48, "wavenumbers_cm-1": "144i 90 92 129 155 186 202 226 243 252 270 285 330 362 372 404 470 493 541 545 564 592 605 692 748 828 865 928 990 1008 1013 1044 1146 1176 1208 1286 1345 1357 1407 1412 1430 1439 1586 1842 2900 2909 2953 2958 2990 3026 3052", "structure_Å": "Al1 0.00 0.00 1.86; C2 0.67 -3.82 3.27; H3 1.44 -4.23 2.58; H4 0.06 -4.65 3.65; H5 1.20 -3.35 4.11; C6 -0.18 -2.81 2.57; O7 0.57 -1.79 1.99; C8 -1.54 -2.77 2.62; H9 -2.01 -3.61 3.14; C10 -2.49 -1.76 2.13; C11 -3.62 -1.48 3.11; H12 -4.34 -0.77 2.67; H13 -4.16 -2.40 3.35; H14 -3.24 -1.03 4.05; O15 -1.81 -0.45 1.87; H16 0.50 0.79 3.15; H17 -1.16 3.25 1.52; Ru(s) 0.34 0.40 -0.79; Al(s) -0.17 2.62 0.20; Al(s) -1.90 -0.07 0.05; Al(s) 0.83 -1.87 0.10; Al(s) -3.26 -2.47 0.20"}}, "notes": ["No barrier was sought between the gas and its adsorbed state."], "run_times": ["a search for a fragment's poses with the learned potential PET-MAD (101 atoms): 1,088 s on 16 vCPUs (AMD EPYC).", "a search for a step's saddles with the learned potential PET-MAD (101 atoms): 1,791 s on 16 vCPUs (AMD EPYC).", "rev-vdW-DF2 search for a saddle and its ends in our DFT code, with the learned potential PET-MAD choosing the steps (101 atoms): 799 s on 16 vCPUs (AMD EPYC).", "rev-vdW-DF2 relaxation of a slab in our DFT code (84 atoms): 28 s on 16 vCPUs (AMD EPYC).", "rev-vdW-DF2 single point on a slab in our DFT code, with a search for lower electronic states, 3 runs (84 to 101 atoms): 16 to 638 s each on 16 vCPUs (AMD EPYC).", "r²SCAN+rVV10 single point on a slab in our DFT code, with a search for lower electronic states, 2 runs (84 to 101 atoms): 105 to 220 s each on 16 vCPUs (AMD EPYC).", "optB88-vdW single point on a slab in our DFT code, with a search for lower electronic states, 2 runs (84 to 101 atoms): 30 to 76 s each on 16 vCPUs (AMD EPYC).", "RPBE single point on a slab in our DFT code, with a search for lower electronic states, 2 runs (84 to 101 atoms): 25 to 33 s each on 16 vCPUs (AMD EPYC).", "searches for saddles and their ends with a learned potential, and not DFT (101 atoms): 12 s on one shared H100.", "rev-vdW-DF2 force constants of an adsorbate by finite differences in our DFT code, 3 runs (101 atoms): 580 to 959 s each on 16 vCPUs (AMD EPYC)."]}